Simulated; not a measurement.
{"formula": "La6Cu2Ag", "space_group": "Immm", "property": "orbital make-up of the electronic states", "method": {"name": "r²SCAN, with Löwdin's projections of the states", "program": "our DFT code", "known_error": "In our tests on 61 crystals, our DFT code and VASP agreed within 0.05 eV on a centre and 1 point on a share nine times in ten, but another choice of orbitals often changes a share by 10 to 60% of itself, and typically moves a centre by 0.1 eV, or by 0.3 for an early metal's d and 0.7 for a metal's p."}, "notes": ["Our DFT code projects the states on free atoms' orbitals, made orthogonal by Löwdin's method, and our own script averages over energy, so counts and shares are approximate.", "A shell's centre is the mean energy of the middle 80% of its filled states, over all its element's atoms, and its marks are the means around their 10% and 90% points. Its count includes its share of the bonds, so a formally empty shell has one too.", "Energies are from the Fermi level, and states are counted down to −12 eV, or −17 for La 5d. A shell may have gaps between its marks, so its centre is a mean and needn't be a level. Weight in a distant band can pull a mark far out, and the centre too.", "Densities of states are of both spins, and are converged to about 5%, except beside narrow peaks and in dips. Those at the Fermi level are averaged over about 0.1 eV, so beside a steep edge they take in its tail.", "The rest of the states lies in shells that aren't named, such as most elements' outer s, or in no orbital, as between the atoms. Most metals' empty p shells aren't projected on, so their neighbours' counts and shares take in part of that weight.", "The d shell of La is wide enough to take in part of the neighbours' states, so its weight in the filled states and at the Fermi level can be too high.", "The f shell of La is empty in the free atom, so its count is mixed in from other states, and its weight in the filled states and at the Fermi level depends much on the projection."], "values": {"filled_shells": {"La 5d": {"electrons_per_atom": 2.3, "centre_eV": -1.28, "lower_mark_eV": -3.6, "upper_mark_eV": -0.2}, "La 4f": {"electrons_per_atom": 0.1, "centre_eV": -1.14, "lower_mark_eV": -3.7, "upper_mark_eV": -0.1}, "Cu 3d": {"electrons_per_atom": 9.6, "centre_eV": -3.36, "lower_mark_eV": -3.7, "upper_mark_eV": -3.0}, "Ag 4d": {"electrons_per_atom": 9.7, "centre_eV": -5.06, "lower_mark_eV": -5.3, "upper_mark_eV": -4.8}}, "states_at_the_fermi_level_per_eV_per_atom": 1.12, "mean_states_per_eV_per_atom_in_ranges_from_the_fermi_level": {"−1.5 to 0 eV": 0.94, "−0.3 to 0 eV": 1.02, "0 to 0.3 eV": 1.26, "0 to 1.5 eV": 1.6}, "shares_at_the_fermi_level_percent": {"La 5d": 74, "La 4f": 7, "Cu 3d": 2, "Ag 4d": 1, "the rest": 16}, "states_at_the_fermi_level_per_eV_per_atom_of_its_element": {"La 5d": 1.25, "La 4f": 0.12, "Cu 3d": 0.1, "Ag 4d": 0.082}}, "structure": {"cell": {"a": 9.957, "b": 10.258, "c": 10.518}, "sites": [["La", "8l", 0, 0.3152, 0.2493], ["La", "8m", 0.1908, 0, 0.1715], ["La", "8n", 0.2767, 0.3284, 0], ["Cu", "4g", 0, 0.1517, 0], ["Cu", "4i", 0, 0, 0.3812], ["Ag", "2b", 0, 0.5, 0.5], ["Ag", "2d", 0.5, 0, 0.5]], "relaxed_in": "r²SCAN", "starting_structure": "a calculated one from the Alexandria database"}, "ground_state": {"method": "r²SCAN", "program": "our DFT code", "energy_above_hull_meV_per_atom": 31, "magnetic_order": "none"}, "notes_on_the_results": {"notes": ["Within 1.5 eV of the Fermi level the density of states, per eV and atom and averaged over about 0.1 eV, is highest (2.31) at the upper end of that range. Within 1.5 eV of the Fermi level it is lowest (0.78) at −1.40 eV."]}, "run_times": {"this_property": ["Our DFT code, r²SCAN single point with density of states (18 atoms, 5×5×5 k-mesh, 9×9×9 k-mesh for the density of states): 2.4 min on 16 vCPUs (Intel Xeon)."]}}